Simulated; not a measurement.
{"formula": "BaMg3TiN4", "space_group": "Cm", "property": "point defect", "of": {"defect": "K on Ba's site"}, "method": {"name": "DD-RSH-CAM supercell at one k-point, with the atoms held where r²SCAN left them after a search in PBEsol, and corrected for its size", "program": "VASP 6.6.1, with our DFT code for the band gap and the permittivities, and pydefect 0.10.1 for the correction", "known_error": "Four deep acceptors' levels were 0.4 to 1.2 eV deeper than measured."}, "notes": ["Charges from +1 to −1 were calculated, in a supercell of 72 atoms whose images lie 11.0 Å apart. There, at one mean-value k-point, away from Γ, VASP relaxed eight defect structures with PBEsol, and then, with r²SCAN, the best at each charge that the defect held. A relaxation stops, often at its first step in the second functional, once it is predicted to gain under 4 meV more in the first or 8 meV in the second, and that gain is counted. One that runs out of steps may have up to 50 meV left. The size correction (after Kumagai and Oba) uses a static permittivity of 14.8 to 17.2 by axis.", "Only the nearest neighbours are listed, so longer bonds may be left out.", "The remaining notes are on the crystal's structure and ground state.", "The gap in r²SCAN is typically 20 to 30% too narrow, by our tests."], "values": {"host_band_gap_eV": 3.79, "stable_charges": [0, -1], "further_charges_may_be_stable": true, "transition_levels": [{"charges": "0/-1", "above_valence_band_eV": 1.03, "below_conduction_band_eV": 2.76}]}, "structure": {"cell": {"a": 11.807, "b": 3.516, "c": 8.434, "beta": 134.28}, "sites": [["Ba", "2a", 0, 0, 0], ["Mg", "2a", 0.1848, 0, 0.5553], ["Mg", "2a", 0.3748, 0, 0.1948], ["Mg", "2a", 0.651, 0, 0.8303], ["Ti", "2a", 0.8204, 0, 0.4572], ["N", "2a", 0.2541, 0, 0.8546], ["N", "2a", 0.4044, 0, 0.6183], ["N", "2a", 0.62, 0, 0.3696], ["N", "2a", 0.7781, 0, 0.1967]], "relaxed_in": "r²SCAN", "starting_structure": "a calculated one, made by putting other elements into a structure from the Materials Project or the Crystallography Open Database and relaxing it with the learned potential PET-OMat"}, "ground_state": {"method": "r²SCAN", "program": "our DFT code", "energy_above_hull_meV_per_atom": 0, "magnetic_order": "none"}, "notes_on_the_results": {"notes": ["VASP then ran DD-RSH-CAM on two of the defect's structures and on the perfect cell, with the atoms held. Those are the states that were stable in r²SCAN or might become so, and the hybrid hasn't tested any other charge. The valence-band top is the perfect cell's highest level, moved by r²SCAN's step from its k-point to the true top, and the gap of 3.8 eV is DD-RSH-CAM's by our DFT code. DD-RSH-CAM's share of exact exchange falls from 100% at short range to 17% at long range, which is the inverse of the crystal's electronic permittivity, and is half way between at 0.4 Å. Where a band edge is made of d levels whose shell isn't full, DD-RSH-CAM's gap can be far too wide: by 1 to 3 eV in the monoxides from MnO to NiO (Liu et al., 2020, J. Phys.: Condens. Matter 32, 015502). In our tests it is 0.7 eV too wide in TiO₂, whose shell is empty, and in LiCoO₂, whose cobalt has no moment, it is 6.5 eV where HSE06 gives 4.2.", "As the Fermi level rises through the gap, the defect's charge goes from 0 to −1. (0/−1) lies 1.03 eV above the valence-band top and 2.76 eV below the conduction-band bottom. No positive state was found to be stable in the gap (but no starting structure put a second hole into the first one's distortion).", "Counting from the valence-band top, the study from r²SCAN's energies, in HSE06's gap of 3.3 eV, has (0/−1) at 0.58 eV. That puts (0/−1) 2.75 eV below HSE06's conduction-band bottom. That study's energy at a charge of 0 isn't plain r²SCAN's, whose self-interaction tends to spread a carrier. The trapped hole's energy is taken from its orbital, as calculated in the same structure without that carrier.", "At a charge of −1, it has 8 N at 2.95 to 3.12 Å, 9 Mg at 3.30 to 3.51 Å, 3 Ti at 3.42 Å and 2 Ba at 3.43 Å, where Ba had 8 N at 2.84 to 3.11 Å, 9 Mg at 3.29 to 3.53 Å, 3 Ti at 3.45 Å and 2 Ba at 3.52 Å. At a charge of 0, with one unpaired electron and 71% of the atoms' spin on one N, it has 8 N at 2.94 to 3.13 Å, 9 Mg at 3.34 to 3.50 Å, 3 Ti at 3.39 to 3.43 Å and 2 Ba at 3.42 to 3.50 Å, where Ba had 8 N at 2.84 to 3.11 Å, 9 Mg at 3.29 to 3.53 Å, 3 Ti at 3.45 Å and 2 Ba at 3.52 Å.", "With self-interaction taken out, the study in r²SCAN traps a hole 0.58 eV from the valence-band top, at a charge of 0. Methods can differ by half an eV or more on such a carrier, even on one structure."]}, "run_times": {"this_property": ["Our DFT code, r²SCAN DFPT permittivity and Born charges with their ground state (9 atoms, 144 k-points, further k-points of its own for the field's response): 11 s on 16 vCPUs (AMD EPYC).", "Our DFT code, RPA@r²SCAN dielectric matrix at one q-point with its ground state (9 atoms, 3 k-points, 1,125 empty bands, 150 eV screening cutoff): 12 s on 16 vCPUs (Intel Xeon).", "Our DFT code, DD-RSH-CAM single point (9 atoms, 81 k-points): 29 s on 16 vCPUs (Intel Xeon).", "Our DFT code, DD-RSH-CAM's screened stand-in single point with band energies (9 atoms, 81 k-points, bands at 8 k-points): 90 s on 16 vCPUs (Intel Xeon).", "Our DFT code, r²SCAN single point (9 atoms, 81 k-points): 16 s on 4 vCPUs (Intel Xeon).", "Our DFT code, HSE06 single point with band energies (9 atoms, 81 k-points, bands at 8 k-points): 83 s on 16 vCPUs (AMD EPYC).", "Our DFT code, r²SCAN single point with band energies (9 atoms, 192 k-points, bands at 4 k-points): 18 s on 4 vCPUs (Intel Xeon).", "Our DFT code, r²SCAN DFPT Γ-point phonons, permittivity and Born charges with their ground state (9 atoms, 144 k-points, further k-points of its own for the field's response): 22 s on 16 vCPUs (AMD EPYC).", "pydefect, finite-size charge corrections, 14 runs: 2 to 4 s each on 4 vCPUs, summing to 38 s.", "Its runs, timed or not, include those on the perfect crystal, and the semilocal search for the defect's structures."]}}